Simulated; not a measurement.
{"formula": "Cs3Fe2Cl9", "space_group": "P-3m1", "property": "Bader charges", "method": {"name": "r²SCAN+U+rVV10 (U = 2.5 eV on Fe), with Bader's analysis of the density", "program": "our DFT code", "known_error": "In our tests on over 100 crystals, our DFT code's and VASP's mean charges of an element differed by 0.01 e in the median, and by about 0.3 e at most, in perchlorates, where our DFT code's match a calculation with all the electrons."}, "notes": ["Sites are numbered by element in the order of the structure's list, and are given only where an element's atoms differ by 0.05 e or more.", "A Bader charge is not an oxidation state: in a salt it's usually smaller, and in an alloy it also counts how the atoms share the space.", "Our own script averages the atoms' charges, and gives any maximum of the density on a bond between two like atoms of a non-metal or metalloid to those atoms.", "The remaining notes are on the crystal's structure and ground state.", "A real form can lie above another if it is made at high pressure or temperature. DFT can also misrank two forms, as r²SCAN puts rutile above anatase, and hcp Co above bcc.", "In our tests on five chlorides and bromides, the gap in r²SCAN with a U was up to 1.5 eV too narrow.", "r²SCAN+U+rVV10 can choose the wrong magnetic order, or give one to a crystal that really has none."], "structure": {"cell": {"a": 7.1, "c": 8.819}, "sites": [["Cs", "1a", 0, 0, 0], ["Cs", "2d", "1/3", "2/3", 0.3394], ["Fe", "2d", "1/3", "2/3", 0.8194], ["Cl", "3e", 0.5, 0, 0], ["Cl", "6i", 0.1747, 0.8253, 0.684]], "relaxed_in": "r²SCAN+U+rVV10 (U = 2.5 eV on Fe)", "starting_structure": "a calculated one from the Materials Project"}, "values": {"mean_charges_e": {"Cs": 0.87, "Fe": 1.66, "Cl": -0.66}, "charges_of_unlike_sites_e": {"Cl1": -0.71, "Cl2": -0.63}, "mean_basin_volumes_Å3": {"Cs": 34.0, "Fe": 9.6, "Cl": 29.2}}, "ground_state": {"method": "r²SCAN+U+rVV10", "program": "our DFT code", "energy_above_hull_meV_per_atom": 29, "magnetic_order": "antiferromagnetic"}, "notes_on_the_results": {"notes": ["The remaining notes are on the crystal's structure and ground state.", "The crystal lies 29 meV per atom above another structure of this formula, a measured one (COD 4031468) in space group P6_3/mmc."]}, "run_times": {"this_property": ["Our DFT code, r²SCAN+U+rVV10 single point with Bader charges (14 atoms, 135 k-points, spin-polarised): 35 s on 16 vCPUs (AMD EPYC)."]}}